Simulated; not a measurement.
{"formula": "AgZn2AlTe4", "space_group": "I-42m", "property": "effective masses", "method": {"name": "r²SCAN+rVV10 without spin–orbit coupling or phonons, as the bare bands' conductivity masses, averaged over each edge's carriers at 300 K", "program": "The DFT code and BoltzTraP2 26.3.1", "known_error": "In our tests against HSE06 with spin–orbit coupling, r²SCAN's mean masses were 8% off for the electrons of 12 semiconductors and 13% off for the holes of nine, which were mostly too light."}, "notes": ["A carrier's mass is the harmonic mean over directions.", "The distance to the next band is the least at one k-point, among the states within 0.1 eV of the edge.", "Spin–orbit coupling on its heavy atoms can change the masses markedly.", "The remaining notes are on the crystal's structure and ground state.", "r²SCAN+rVV10 puts Cu's and Ag's filled d levels too high, so such a compound's gap is typically 0.6 to 1.1 eV too narrow, and can close.", "With spin–orbit coupling a gap in r²SCAN+rVV10 is usually too narrow, so it needn't be nearer the real one than the gap without."], "values": {"electron_mass_mₑ": 0.14, "electron_masses_by_direction_mₑ": {"in the ab plane": 0.14, "along c": 0.14}, "electron_density_of_states_mass_mₑ": 0.13, "effective_density_of_conduction_states_at_300_K_per_cm3": 1.2e+18, "conduction_bottom_at": "Γ", "distance_to_the_next_conduction_band_eV": 0.72, "hole_mass_mₑ": 0.57, "hole_masses_by_direction_mₑ": {"in the ab plane": 0.59, "along c": 0.53}, "hole_density_of_states_mass_mₑ": 0.79, "effective_density_of_valence_states_at_300_K_per_cm3": 1.8e+19, "valence_top_at": "Γ", "distance_to_the_next_valence_band_eV": 0.0}, "structure": {"cell": {"a": 6.202, "c": 12.132}, "sites": [["Ag", "2a", 0, 0, 0], ["Zn", "4d", 0, 0.5, 0.25], ["Al", "2b", 0, 0, 0.5], ["Te", "8i", 0.2405, 0.2405, 0.3718]], "relaxed_in": "r²SCAN+rVV10", "starting_structure": "a calculated one, made by putting other elements into a structure from the Materials Project or the Crystallography Open Database and relaxing it with the learned potential PET-OMat"}, "ground_state": {"method": "r²SCAN+rVV10", "program": "dft", "energy_above_hull_meV_per_atom": 5, "magnetic_order": "none"}, "run_times": {"this_property": ["r²SCAN+rVV10 single point with band energies (8 atoms, 36 k-points, bands at 30 k-points): 31 s on 4 vCPUs (AMD EPYC).", "r²SCAN+rVV10 single point with band energies, 5 runs (8 atoms, 36 k-points): from 14 s (bands at 152 k-points) to 34 s (bands at 320 k-points) on 16 vCPUs, summing to 2.0 min.", "BoltzTraP2, band interpolation and Boltzmann transport (8 atoms, 4 bands, 665 irreducible k-points): 20 s on 4 vCPUs (AMD EPYC).", "Together these used 36 vCPU-minutes."]}}